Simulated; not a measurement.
{"material": "Mg on 6H-SiC(0001)", "family": "contacts to silicon carbide", "design": {"semiconductor": "6H-SiC", "face": "(0001)", "contact": "Mg"}, "name": "Mg on 6H-SiC(0001)", "semiconductor": "6H-SiC", "semiconductor_face": "(0001)", "contact": "Mg", "contact_structure": "hcp", "contact_space_group": "P6_3/mmc", "spin": "none, so any magnetic order is left out", "terminating_element": null, "segregated_element": null, "method": "Periodic cells of alternating semiconductor and contact, each with two interfaces and its own orientation of the contact, which takes the strain. The learned potential PET-MAD chose each cell's endings and arrangement. Our DFT code then relaxed all but the semiconductor's middle in r²SCAN (PAW, 480 eV). A barrier joins r²SCAN's Fermi level to the bulk's HSE06 band edges through the electrostatic potential in that middle, with spin–orbit coupling in the valence edge. It is the named face's, and the interface energy is the mean of that face's and the opposite one's. The interface energy is against the bulk semiconductor and the strained contact, whose strain energy is the learned potential's, at the chemical potentials given, which are in the middle of any range that is left free, and against the pure element for any added atoms. That with no reservoir has each cell at the potentials that favour it least, of those that the two crystals allow. A relaxation has settled once its forces are under 0.12 eV/Å and the next step promises under 0.03 eV, or once they are under 0.35 eV/Å and two steps have gained under 0.03 eV.", "check_against_measurements": {"summary": "This method failed its comparison with measurements on such contacts. Against 8 published barriers of cleanly laid or reacted contacts on bare 6H-SiC, it was 0.39 eV off (root mean square), and 0.18 eV too high on average. Seven more, on oxygen-covered 3C-SiC, were 0.71 eV too low. Over all 15, the difference between two contacts was 0.51 eV off, which is worse than the 0.41 eV of predicting none, and had the right sign in only 12 of 23 pairs that differ by 0.2 eV or more. Most compounds, and interface energies, are unchecked. The calculated gaps are 0.11 to 0.14 eV under the measured ones in Hara's thesis (Kyoto University). So these values are this method's, and aren't known to be a real contact's.", "properties": {}}, "notes": ["on this polar face the barrier is rough, as the potential's slope in the semiconductor's middle is followed in a straight line to the face", "every interface is clean and at 0 K; the search lets the outer 3 to 4 Å of each crystal mix, which for a reactive metal can take up most or all of the contact, as that may be only 11 Å thick", "the search is short and can miss the lowest arrangement, and the barriers have no image lowering or band bending", "the k-mesh is shifted to leave out the zone's centre, so states at a band's very edge aren't sampled; a negative barrier means that the Fermi level lies in the band, and its size is rough", "VASP supplied the band edges' small steps from the k-mesh to the true extrema, and the spin–orbit shift", "the search could add or remove outer atoms, so the element that meets the contact needn't be the one that usually ends this face"], "electron_barrier_eV": 0.78, "hole_barrier_eV": 2.13, "hse06_band_gap_eV": 2.91, "interface_energy_J_per_m2": 1.11, "interface_energy_with_no_reservoir_J_per_m2": 1.11, "values_are": "means over the cells", "cells_without_a_result": 0, "barrier_standard_error_eV": 0.16, "barrier_standard_error_is": "from the 0.27 eV by which such a contact's cells usually scatter", "chemical_potentials_against_the_elements_eV": {"Si": -0.36, "C": -0.36, "Mg": 0.0}, "cells": [{"contact_face": "(10-10)", "contact_strains_percent": [3.4, -3.3], "area_angstrom2": 32.8, "formula": "C36Mg20Si36", "electron_barrier_eV": 0.73, "hole_barrier_eV": 2.18, "interface_energy_J_per_m2": 1.07, "rough_electron_barrier_at_the_opposite_face_eV": 0.79, "k_mesh": [6, 6, 1], "largest_force_eV_per_angstrom": 0.046, "relaxation_settled": true, "thickest_mixed_layer_angstrom": 0.0, "contact_atoms": 20, "contact_atoms_over_3.6_angstrom_from_the_semiconductors": 12, "structure_from_the_learned_potential": {"lattice_angstrom": [[6.153, 0.0, 0.0], [-3.077, 5.329, 0.0], [-0.011, -0.001, 35.16]], "species": ["Mg", "Mg", "Mg", "Mg", "Mg", "Mg", "C", "C", "C", "C", "Si", "Si", "Si", "Si", "C", "C", "C", "C", "Si", "Si", "Si", "Si", "C", "C", "C", "C", "Si", "Si", "Si", "Si", "C", "C", "C", "C", "Si", "Si", "Si", "Si", "C", "C", "C", "C", "Si", "Si", "Si", "Si", "C", "C", "C", "C", "Si", "Si", "Si", "Si", "C", "C", "C", "C", "Si", "Si", "Si", "Si", "C", "C", "C", "C", "Si", "Si", "Si", "Si", "C", "C", "C", "C", "Si", "Si", "Si", "Si", "Mg", "Mg", "Mg", "Mg", "Mg", "Mg", "Mg", "Mg", "Mg", "Mg", "Mg", "Mg", "Mg", "Mg"], "cartesian_positions_angstrom": [[0.002, 1.768, -14.625], [-1.537, 4.432, -14.624], [3.081, -0.001, -12.037], [1.543, 2.664, -12.037], [0.004, -0.001, -12.037], [-1.534, 2.664, -12.037], [1.537, 0.887, -10.432], [-0.001, 3.552, -10.432], [3.076, 3.552, -10.432], [4.614, 0.887, -10.432], [3.076, 1.775, -9.747], [1.537, 4.44, -9.747], [-1.54, 4.44, -9.747], [-0.001, 1.775, -9.747], [3.076, 1.776, -7.874], [1.538, 4.441, -7.874], [-1.539, 4.44, -7.874], [-0.001, 1.776, -7.874], [-0.0, -0.001, -7.231], [-1.539, 2.664, -7.231], [1.538, 2.664, -7.231], [3.076, -0.001, -7.23], [-0.001, -0.001, -5.347], [4.614, 2.664, -5.347], [3.076, -0.0, -5.347], [1.537, 2.664, -5.348], [1.538, 4.44, -4.715], [3.076, 1.776, -4.715], [-1.539, 4.44, -4.715], [-0.0, 1.776, -4.715], [1.538, 4.441, -2.831], [3.077, 1.776, -2.831], [-1.538, 4.441, -2.831], [0.0, 1.776, -2.831], [0.0, 3.553, -2.204], [1.538, 0.888, -2.204], [3.077, 3.553, -2.204], [4.615, 0.888, -2.204], [0.0, 3.553, -0.317], [1.538, 0.888, -0.317], [3.077, 3.553, -0.317], [4.615, 0.888, -0.317], [0.0, 0.0, 0.314], [4.615, 2.664, 0.314], [3.077, 0.0, 0.314], [1.538, 2.664, 0.314], [0.0, 0.0, 2.206], [4.615, 2.664, 2.206], [3.077, 0.0, 2.206], [1.538, 2.664, 2.206], [0.0, 3.553, 2.831], [1.538, 0.888, 2.831], [3.077, 3.553, 2.831], [4.615, 0.888, 2.831], [0.001, 3.554, 4.724], [1.539, 0.889, 4.725], [3.078, 3.553, 4.724], [4.616, 0.888, 4.724], [1.539, 4.441, 5.344], [3.078, 1.776, 5.344], [-1.538, 4.441, 5.345], [0.0, 1.777, 5.345], [0.002, 1.777, 7.245], [-1.537, 4.442, 7.245], [3.077, 1.778, 7.245], [1.54, 4.442, 7.244], [-3.076, 5.33, 7.863], [-1.537, 2.665, 7.862], [0.001, 5.33, 7.86], [1.539, 2.666, 7.861], [-3.079, 5.329, 9.774], [-1.54, 2.665, 9.773], [-0.001, 5.33, 9.771], [1.537, 2.665, 9.772], [3.076, 1.777, 10.425], [1.537, 4.441, 10.425], [-1.539, 4.441, 10.424], [-0.001, 1.777, 10.424], [0.004, 5.325, 12.638], [1.542, 2.66, 12.638], [-3.073, 5.325, 12.639], [-1.534, 2.66, 12.639], [1.533, 4.431, 15.277], [3.072, 1.766, 15.277], [-1.543, 4.431, 15.278], [-0.005, 1.766, 15.278], [1.533, 2.653, 17.912], [3.071, -0.011, 17.912], [-0.006, -0.011, 17.914], [-1.544, 2.653, 17.914], [1.529, 4.432, 20.534], [3.067, 1.767, 20.534]]}, "structure_relaxed_in_r2scan": {"lattice_angstrom": [[6.153, 0.0, 0.0], [-3.077, 5.329, 0.0], [-0.07, 0.027, 35.106]], "species": ["Mg", "Mg", "Mg", "Mg", "Mg", "Mg", "C", "C", "C", "C", "Si", "Si", "Si", "Si", "C", "C", "C", "C", "Si", "Si", "Si", "Si", "C", "C", "C", "C", "Si", "Si", "Si", "Si", "C", "C", "C", "C", "Si", "Si", "Si", "Si", "C", "C", "C", "C", "Si", "Si", "Si", "Si", "C", "C", "C", "C", "Si", "Si", "Si", "Si", "C", "C", "C", "C", "Si", "Si", "Si", "Si", "C", "C", "C", "C", "Si", "Si", "Si", "Si", "C", "C", "C", "C", "Si", "Si", "Si", "Si", "Mg", "Mg", "Mg", "Mg", "Mg", "Mg", "Mg", "Mg", "Mg", "Mg", "Mg", "Mg", "Mg", "Mg"], "cartesian_positions_angstrom": [[0.01, 1.77, -14.602], [-1.528, 4.435, -14.602], [3.08, -0.002, -12.044], [1.541, 2.662, -12.044], [0.003, -0.002, -12.044], [-1.536, 2.663, -12.044], [1.537, 0.889, -10.423], [-0.001, 3.553, -10.423], [3.076, 3.553, -10.423], [4.614, 0.889, -10.423], [3.076, 1.776, -9.757], [1.538, 4.441, -9.757], [-1.539, 4.441, -9.757], [-0.001, 1.776, -9.757], [3.076, 1.776, -7.871], [1.537, 4.441, -7.871], [-1.539, 4.441, -7.87], [-0.001, 1.777, -7.871], [-0.001, 0.0, -7.238], [-1.539, 2.665, -7.238], [1.538, 2.665, -7.238], [3.076, 0.0, -7.238], [-0.001, 0.0, -5.345], [4.614, 2.665, -5.345], [3.076, 0.0, -5.345], [1.538, 2.665, -5.345], [1.538, 4.441, -4.719], [3.076, 1.777, -4.719], [-1.539, 4.441, -4.719], [-0.0, 1.777, -4.719], [1.538, 4.441, -2.831], [3.077, 1.776, -2.831], [-1.538, 4.441, -2.831], [0.0, 1.776, -2.831], [0.0, 3.553, -2.204], [1.538, 0.888, -2.204], [3.077, 3.553, -2.204], [4.615, 0.888, -2.204], [0.0, 3.553, -0.317], [1.538, 0.888, -0.317], [3.077, 3.553, -0.317], [4.615, 0.888, -0.317], [0.0, 0.0, 0.314], [4.615, 2.664, 0.314], [3.077, 0.0, 0.314], [1.538, 2.664, 0.314], [0.0, 0.0, 2.206], [4.615, 2.664, 2.206], [3.077, 0.0, 2.206], [1.538, 2.664, 2.206], [0.0, 3.553, 2.831], [1.538, 0.888, 2.831], [3.077, 3.553, 2.831], [4.615, 0.888, 2.831], [0.004, 3.55, 4.72], [1.543, 0.886, 4.72], [3.081, 3.55, 4.72], [4.62, 0.886, 4.72], [1.544, 4.438, 5.345], [3.082, 1.774, 5.345], [-1.533, 4.438, 5.345], [0.005, 1.773, 5.345], [0.008, 1.772, 7.238], [-1.53, 4.436, 7.237], [3.085, 1.772, 7.237], [1.547, 4.436, 7.237], [-3.067, 5.324, 7.863], [-1.529, 2.659, 7.863], [0.009, 5.324, 7.863], [1.548, 2.659, 7.863], [-3.066, 5.323, 9.767], [-1.528, 2.658, 9.767], [0.011, 5.323, 9.766], [1.549, 2.658, 9.766], [3.087, 1.77, 10.411], [1.549, 4.435, 10.411], [-1.528, 4.435, 10.411], [0.01, 1.77, 10.411], [-0.022, 5.337, 12.723], [1.516, 2.672, 12.723], [-3.099, 5.337, 12.723], [-1.56, 2.672, 12.723], [1.502, 4.451, 15.314], [3.04, 1.786, 15.314], [-1.575, 4.451, 15.314], [-0.037, 1.786, 15.314], [1.492, 2.678, 17.904], [3.03, 0.013, 17.904], [-0.047, 0.014, 17.904], [-1.585, 2.678, 17.904], [1.48, 4.46, 20.505], [3.018, 1.796, 20.505]]}}, {"contact_face": "(0001)", "contact_strains_percent": [-3.3, -3.3], "area_angstrom2": 24.6, "formula": "C27Mg21Si27", "electron_barrier_eV": 0.81, "hole_barrier_eV": 2.1, "interface_energy_J_per_m2": 1.03, "rough_electron_barrier_at_the_opposite_face_eV": 0.83, "k_mesh": [6, 6, 1], "largest_force_eV_per_angstrom": 0.06, "relaxation_settled": true, "thickest_mixed_layer_angstrom": 0.0, "contact_atoms": 21, "contact_atoms_over_3.6_angstrom_from_the_semiconductors": 15, "structure_from_the_learned_potential": {"lattice_angstrom": [[0.0, 5.329, 0.0], [-4.615, -2.664, 0.0], [-0.013, -0.003, 40.42]], "species": ["Mg", "Mg", "Mg", "Mg", "Mg", "Mg", "C", "C", "C", "Si", "Si", "Si", "C", "C", "C", "Si", "Si", "Si", "C", "C", "C", "Si", "Si", "Si", "C", "C", "C", "Si", "Si", "Si", "C", "C", "C", "Si", "Si", "Si", "C", "C", "C", "Si", "Si", "Si", "C", "C", "C", "Si", "Si", "Si", "C", "C", "C", "Si", "Si", "Si", "C", "C", "C", "Si", "Si", "Si", "Mg", "Mg", "Mg", "Mg", "Mg", "Mg", "Mg", "Mg", "Mg", "Mg", "Mg", "Mg", "Mg", "Mg", "Mg"], "cartesian_positions_angstrom": [[0.003, 1.768, -14.624], [-1.536, -0.896, -14.624], [-3.074, 1.768, -14.624], [-1.534, 2.664, -12.037], [-3.072, -0.001, -12.037], [-4.61, 2.664, -12.037], [-4.616, 0.888, -10.432], [-1.539, 0.887, -10.432], [-3.078, 3.551, -10.432], [-3.077, 1.775, -9.746], [-4.616, -0.889, -9.746], [-1.54, 4.439, -9.746], [-3.079, 1.776, -7.874], [-1.539, -0.89, -7.874], [-4.616, -0.888, -7.874], [-1.54, 2.663, -7.229], [-3.077, -0.001, -7.229], [-4.616, 2.664, -7.229], [-3.079, 0.0, -5.345], [-0.001, -0.002, -5.345], [-1.539, 2.664, -5.345], [-0.001, 1.775, -4.714], [-1.54, 4.441, -4.714], [-3.077, 1.776, -4.714], [0.0, 1.776, -2.831], [-1.538, 4.441, -2.831], [-3.077, 1.776, -2.831], [-1.538, 0.888, -2.204], [-3.077, -1.776, -2.204], [0.0, 3.553, -2.204], [-1.538, 0.888, -0.317], [-3.077, -1.776, -0.317], [0.0, 3.553, -0.317], [-3.077, 0.0, 0.314], [0.0, 0.0, 0.314], [-1.538, 2.664, 0.314], [-3.077, 0.0, 2.206], [0.0, 0.0, 2.206], [-1.538, 2.664, 2.206], [-1.538, 0.888, 2.831], [-3.077, -1.776, 2.831], [0.0, 3.553, 2.831], [-1.538, 0.888, 4.724], [-3.076, -1.776, 4.724], [0.001, 3.553, 4.724], [0.0, 1.776, 5.345], [-1.538, 4.441, 5.345], [-3.076, 1.777, 5.345], [-3.077, 1.778, 7.245], [-4.616, -0.885, 7.245], [-1.538, 4.442, 7.246], [-1.539, 2.666, 7.863], [-3.077, 0.002, 7.863], [-4.615, 2.667, 7.862], [-1.54, 2.666, 9.774], [-3.078, 0.001, 9.774], [-4.617, 2.666, 9.774], [-3.078, 1.777, 10.425], [-4.616, -0.887, 10.426], [-1.539, 4.442, 10.426], [-1.534, 2.661, 12.64], [-3.073, -0.003, 12.64], [-4.611, 2.661, 12.64], [-1.542, 4.432, 15.279], [-4.619, -0.897, 15.279], [-3.081, 1.767, 15.279], [-3.08, -0.01, 17.918], [-0.004, 5.319, 17.918], [-1.542, 2.654, 17.918], [-0.005, 1.764, 20.551], [-1.543, 4.429, 20.551], [-3.081, 1.764, 20.551], [-3.082, -0.013, 23.177], [-0.005, 5.316, 23.177], [-1.543, 2.651, 23.177]]}, "structure_relaxed_in_r2scan": {"lattice_angstrom": [[0.0, 5.329, 0.0], [-4.615, -2.664, 0.0], [0.043, -0.038, 40.375]], "species": ["Mg", "Mg", "Mg", "Mg", "Mg", "Mg", "C", "C", "C", "Si", "Si", "Si", "C", "C", "C", "Si", "Si", "Si", "C", "C", "C", "Si", "Si", "Si", "C", "C", "C", "Si", "Si", "Si", "C", "C", "C", "Si", "Si", "Si", "C", "C", "C", "Si", "Si", "Si", "C", "C", "C", "Si", "Si", "Si", "C", "C", "C", "Si", "Si", "Si", "C", "C", "C", "Si", "Si", "Si", "Mg", "Mg", "Mg", "Mg", "Mg", "Mg", "Mg", "Mg", "Mg", "Mg", "Mg", "Mg", "Mg", "Mg", "Mg"], "cartesian_positions_angstrom": [[-0.012, 1.781, -14.625], [-1.55, -0.883, -14.625], [-3.089, 1.781, -14.625], [-1.542, 2.665, -12.047], [-3.081, 0.001, -12.047], [-4.619, 2.665, -12.047], [-4.612, 0.884, -10.424], [-1.536, 0.885, -10.424], [-3.073, 3.55, -10.424], [-3.074, 1.774, -9.757], [-4.612, -0.891, -9.757], [-1.535, 4.438, -9.757], [-3.074, 1.774, -7.871], [-1.537, -0.89, -7.871], [-4.613, -0.89, -7.871], [-1.536, 2.663, -7.237], [-3.075, -0.002, -7.237], [-4.613, 2.662, -7.238], [-3.076, -0.001, -5.344], [0.001, -0.001, -5.345], [-1.537, 2.663, -5.344], [0.001, 1.775, -4.718], [-1.537, 4.44, -4.718], [-3.076, 1.775, -4.718], [0.0, 1.776, -2.831], [-1.538, 4.441, -2.831], [-3.077, 1.776, -2.831], [-1.538, 0.888, -2.204], [-3.077, -1.776, -2.204], [0.0, 3.553, -2.204], [-1.538, 0.888, -0.317], [-3.077, -1.776, -0.317], [0.0, 3.553, -0.317], [-3.077, 0.0, 0.314], [0.0, 0.0, 0.314], [-1.538, 2.664, 0.314], [-3.077, 0.0, 2.206], [0.0, 0.0, 2.206], [-1.538, 2.664, 2.206], [-1.538, 0.888, 2.831], [-3.077, -1.776, 2.831], [0.0, 3.553, 2.831], [-1.54, 0.889, 4.72], [-3.079, -1.775, 4.72], [-0.002, 3.554, 4.72], [-0.002, 1.778, 5.344], [-1.541, 4.442, 5.344], [-3.079, 1.778, 5.344], [-3.082, 1.78, 7.236], [-4.62, -0.884, 7.236], [-1.543, 4.444, 7.236], [-1.543, 2.668, 7.862], [-3.081, 0.004, 7.862], [-4.62, 2.668, 7.862], [-1.544, 2.668, 9.764], [-3.081, 0.004, 9.764], [-4.62, 2.669, 9.764], [-3.081, 1.78, 10.41], [-4.619, -0.884, 10.41], [-1.543, 4.444, 10.411], [-1.544, 2.662, 12.738], [-3.082, -0.002, 12.738], [-4.621, 2.662, 12.738], [-1.526, 4.422, 15.353], [-4.603, -0.907, 15.353], [-3.064, 1.757, 15.353], [-3.079, -0.013, 17.947], [-0.002, 5.316, 17.947], [-1.54, 2.652, 17.947], [0.015, 1.753, 20.556], [-1.523, 4.417, 20.556], [-3.062, 1.753, 20.556], [-3.067, -0.021, 23.163], [0.01, 5.308, 23.163], [-1.528, 2.644, 23.163]]}}, {"contact_face": "(0001)", "contact_strains_percent": [-3.3, -3.3], "area_angstrom2": 57.4, "formula": "C63Mg42Si63", "electron_barrier_eV": 0.81, "hole_barrier_eV": 2.1, "interface_energy_J_per_m2": 1.21, "rough_electron_barrier_at_the_opposite_face_eV": 0.64, "k_mesh": [4, 4, 1], "largest_force_eV_per_angstrom": 0.096, "relaxation_settled": true, "thickest_mixed_layer_angstrom": 0.0, "contact_atoms": 42, "contact_atoms_over_3.6_angstrom_from_the_semiconductors": 28, "structure_from_the_learned_potential": {"lattice_angstrom": [[-1.538, 7.993, 0.0], [-6.153, -5.329, 0.0], [3.428, -0.403, 38.063]], "species": ["Mg", "Mg", "Mg", "Mg", "Mg", "Mg", "Mg", "Mg", "Mg", "Mg", "Mg", "Mg", "Mg", "Mg", "C", "C", "C", "C", "C", "C", "C", "Si", "Si", "Si", "Si", "Si", "Si", "Si", "C", "C", "C", "C", "C", "C", "C", "Si", "Si", "Si", "Si", "Si", "Si", "Si", "C", "C", "C", "C", "C", "C", "C", "Si", "Si", "Si", "Si", "Si", "Si", "Si", "C", "C", "C", "C", "C", "C", "C", "Si", "Si", "Si", "Si", "Si", "Si", "Si", "C", "C", "C", "C", "C", "C", "C", "Si", "Si", "Si", "Si", "Si", "Si", "Si", "C", "C", "C", "C", "C", "C", "C", "Si", "Si", "Si", "Si", "Si", "Si", "Si", "C", "C", "C", "C", "C", "C", "C", "Si", "Si", "Si", "Si", "Si", "Si", "Si", "C", "C", "C", "C", "C", "C", "C", "Si", "Si", "Si", "Si", "Si", "Si", "Si", "C", "C", "C", "C", "C", "C", "C", "Si", "Si", "Si", "Si", "Si", "Si", "Si", "Mg", "Mg", "Mg", "Mg", "Mg", "Mg", "Mg", "Mg", "Mg", "Mg", "Mg", "Mg", "Mg", "Mg", "Mg", "Mg", "Mg", "Mg", "Mg", "Mg", "Mg", "Mg", "Mg", "Mg", "Mg", "Mg", "Mg", "Mg"], "cartesian_positions_angstrom": [[-3.593, 5.628, -14.824], [-3.86, 2.55, -14.796], [-4.838, -3.634, -14.742], [-1.077, 3.755, -14.719], [-6.805, 1.401, -14.694], [-4.422, -0.508, -14.686], [-1.534, 0.656, -14.68], [-6.14, -0.014, -12.053], [-6.142, -5.316, -12.056], [-3.063, -0.005, -12.047], [-1.559, 2.624, -12.042], [-4.601, -2.601, -12.028], [-4.67, 2.67, -12.02], [-3.025, 5.297, -12.015], [-1.54, 0.886, -10.436], [-3.074, -1.776, -10.434], [-4.618, 0.889, -10.433], [-6.152, -1.778, -10.434], [-1.538, 6.213, -10.434], [-3.078, 3.549, -10.435], [-6.156, 3.554, -10.434], [-6.154, -3.553, -9.751], [-3.08, 1.773, -9.749], [-1.536, -0.889, -9.75], [-6.158, 1.773, -9.747], [-4.617, 4.441, -9.748], [-1.535, 4.436, -9.747], [-4.616, -0.886, -9.745], [-3.078, 1.776, -7.876], [-1.539, -0.889, -7.877], [-6.154, -3.554, -7.877], [-4.616, 4.44, -7.876], [-6.155, 1.775, -7.875], [-1.539, 4.439, -7.875], [-4.615, -0.889, -7.875], [-3.077, -0.001, -7.23], [-3.077, 5.328, -7.231], [-6.154, -5.33, -7.23], [-4.616, 2.663, -7.231], [-4.616, -2.666, -7.23], [-6.154, -0.001, -7.229], [-1.539, 2.663, -7.23], [-4.616, -2.665, -5.347], [-6.155, -0.0, -5.347], [-3.078, -0.0, -5.347], [-4.616, 2.664, -5.348], [-0.001, -0.0, -5.347], [-1.54, 2.664, -5.347], [-3.077, 5.329, -5.347], [-6.154, -3.553, -4.715], [-1.539, 4.44, -4.715], [-4.616, -0.888, -4.715], [-6.154, 1.776, -4.715], [-1.539, -0.888, -4.715], [-3.078, 1.776, -4.715], [-4.616, 4.441, -4.716], [-6.153, -3.553, -2.831], [-1.538, 4.441, -2.831], [-4.615, -0.888, -2.831], [-6.153, 1.776, -2.831], [-1.538, -0.888, -2.831], [-3.077, 1.776, -2.831], [-4.615, 4.441, -2.831], [-1.538, 0.888, -2.204], [-3.077, 3.553, -2.204], [-6.153, -1.776, -2.204], [-1.538, 6.217, -2.204], [-3.077, -1.776, -2.204], [-4.615, 0.888, -2.204], [-6.153, 3.553, -2.204], [-1.538, 0.888, -0.317], [-3.077, 3.553, -0.317], [-6.153, -1.776, -0.317], [-1.538, 6.217, -0.317], [-3.077, -1.776, -0.317], [-4.615, 0.888, -0.317], [-6.153, 3.553, -0.317], [-4.615, -2.664, 0.314], [-6.153, 0.0, 0.314], [-3.077, 0.0, 0.314], [-4.615, 2.664, 0.314], [0.0, 0.0, 0.314], [-1.538, 2.664, 0.314], [-3.077, 5.329, 0.314], [-4.615, -2.664, 2.206], [-6.153, 0.0, 2.206], [-3.077, 0.0, 2.206], [-4.615, 2.664, 2.206], [0.0, 0.0, 2.206], [-1.538, 2.664, 2.206], [-3.077, 5.329, 2.206], [-1.538, 0.888, 2.831], [-3.077, 3.553, 2.831], [-6.153, -1.776, 2.831], [-1.538, 6.217, 2.831], [-3.077, -1.776, 2.831], [-4.615, 0.888, 2.831], [-6.153, 3.553, 2.831], [-1.538, 0.889, 4.724], [-3.077, 3.553, 4.724], [-6.153, -1.776, 4.724], [-1.538, 6.217, 4.724], [-3.076, -1.776, 4.724], [-4.615, 0.889, 4.724], [-6.154, 3.553, 4.724], [-6.153, -3.552, 5.346], [-1.538, 4.44, 5.345], [-4.614, -0.888, 5.346], [-6.154, 1.777, 5.346], [-1.538, -0.888, 5.346], [-3.076, 1.777, 5.346], [-4.615, 4.441, 5.346], [-6.154, 1.778, 7.245], [-6.154, -3.551, 7.246], [-1.538, 4.442, 7.245], [-3.077, 1.778, 7.246], [-4.615, 4.443, 7.245], [-4.615, -0.887, 7.245], [-1.538, -0.886, 7.246], [-6.153, 0.002, 7.862], [-3.076, 5.331, 7.862], [-4.616, -2.663, 7.862], [-4.616, 2.666, 7.862], [-7.692, 2.667, 7.864], [-1.539, 2.666, 7.863], [-3.076, 0.002, 7.864], [-4.619, 2.666, 9.772], [-6.154, 0.001, 9.772], [-3.075, 5.329, 9.772], [-4.617, -2.662, 9.772], [-7.694, 2.666, 9.774], [-1.54, 2.663, 9.774], [-3.077, 0.001, 9.775], [-1.536, 4.438, 10.421], [-4.616, 4.443, 10.421], [-4.615, -0.884, 10.423], [-6.158, 1.776, 10.424], [-3.081, 1.778, 10.427], [-6.153, -3.551, 10.428], [-1.538, -0.888, 10.428], [-3.032, 5.288, 12.625], [-4.672, 2.668, 12.63], [-4.579, -2.614, 12.643], [-1.552, 2.615, 12.66], [-3.052, 0.001, 12.669], [-0.014, 0.03, 12.678], [-6.16, -0.01, 12.681], [-4.498, -0.414, 15.364], [-1.614, 0.762, 15.366], [-6.87, 1.51, 15.379], [-1.187, 3.854, 15.385], [-4.934, -3.502, 15.454], [-3.658, 5.737, 15.484], [-3.972, 2.661, 15.51], [-5.794, 2.904, 18.085], [-2.942, 4.06, 18.09], [-3.832, -2.042, 18.079], [-6.236, -0.132, 18.037], [-2.495, 7.102, 18.062], [-3.375, 0.99, 18.066], [-0.536, 2.15, 18.045], [-4.901, -3.429, 20.696], [-3.591, 5.7, 20.718], [-4.484, -0.387, 20.69], [-6.908, 1.531, 20.693], [-1.626, 0.754, 20.7], [-4.045, 2.643, 20.717], [-1.182, 3.794, 20.664]]}, "structure_relaxed_in_r2scan": {"lattice_angstrom": [[-1.538, 7.993, 0.0], [-6.153, -5.329, 0.0], [3.347, -0.408, 37.994]], "species": ["Mg", "Mg", "Mg", "Mg", "Mg", "Mg", "Mg", "Mg", "Mg", "Mg", "Mg", "Mg", "Mg", "Mg", "C", "C", "C", "C", "C", "C", "C", "Si", "Si", "Si", "Si", "Si", "Si", "Si", "C", "C", "C", "C", "C", "C", "C", "Si", "Si", "Si", "Si", "Si", "Si", "Si", "C", "C", "C", "C", "C", "C", "C", "Si", "Si", "Si", "Si", "Si", "Si", "Si", "C", "C", "C", "C", "C", "C", "C", "Si", "Si", "Si", "Si", "Si", "Si", "Si", "C", "C", "C", "C", "C", "C", "C", "Si", "Si", "Si", "Si", "Si", "Si", "Si", "C", "C", "C", "C", "C", "C", "C", "Si", "Si", "Si", "Si", "Si", "Si", "Si", "C", "C", "C", "C", "C", "C", "C", "Si", "Si", "Si", "Si", "Si", "Si", "Si", "C", "C", "C", "C", "C", "C", "C", "Si", "Si", "Si", "Si", "Si", "Si", "Si", "C", "C", "C", "C", "C", "C", "C", "Si", "Si", "Si", "Si", "Si", "Si", "Si", "Mg", "Mg", "Mg", "Mg", "Mg", "Mg", "Mg", "Mg", "Mg", "Mg", "Mg", "Mg", "Mg", "Mg", "Mg", "Mg", "Mg", "Mg", "Mg", "Mg", "Mg", "Mg", "Mg", "Mg", "Mg", "Mg", "Mg", "Mg"], "cartesian_positions_angstrom": [[-3.555, 5.62, -14.805], [-3.832, 2.532, -14.776], [-4.829, -3.619, -14.748], [-1.067, 3.766, -14.717], [-6.766, 1.423, -14.697], [-4.401, -0.524, -14.681], [-1.505, 0.659, -14.684], [-6.134, -0.02, -12.078], [-6.133, -5.316, -12.071], [-3.073, -0.001, -12.065], [-1.578, 2.622, -12.062], [-4.603, -2.574, -12.052], [-4.685, 2.665, -12.032], [-3.01, 5.294, -12.013], [-1.544, 0.888, -10.427], [-3.078, -1.776, -10.426], [-4.623, 0.892, -10.422], [-6.152, -1.778, -10.424], [-1.544, 6.213, -10.423], [-3.079, 3.552, -10.424], [-6.158, 3.551, -10.425], [-6.154, -3.552, -9.762], [-3.084, 1.776, -9.758], [-1.541, -0.889, -9.758], [-6.161, 1.771, -9.755], [-4.618, 4.441, -9.757], [-1.535, 4.436, -9.755], [-4.618, -0.884, -9.756], [-3.078, 1.777, -7.873], [-1.542, -0.887, -7.873], [-6.156, -3.553, -7.875], [-4.617, 4.44, -7.873], [-6.158, 1.776, -7.871], [-1.539, 4.44, -7.871], [-4.617, -0.887, -7.871], [-3.078, 0.001, -7.236], [-3.078, 5.329, -7.238], [-6.157, -5.328, -7.237], [-4.618, 2.663, -7.238], [-4.617, -2.664, -7.238], [-6.155, 0.0, -7.235], [-1.54, 2.664, -7.237], [-4.616, -2.665, -5.346], [-6.154, -0.001, -5.344], [-3.078, 0.0, -5.345], [-4.616, 2.664, -5.346], [-0.001, 0.0, -5.346], [-1.539, 2.664, -5.346], [-3.078, 5.329, -5.346], [-6.154, -3.553, -4.717], [-1.539, 4.441, -4.718], [-4.616, -0.889, -4.717], [-6.155, 1.776, -4.717], [-1.539, -0.888, -4.718], [-3.078, 1.776, -4.718], [-4.616, 4.44, -4.718], [-6.153, -3.553, -2.831], [-1.538, 4.441, -2.831], [-4.615, -0.888, -2.831], [-6.153, 1.776, -2.831], [-1.538, -0.888, -2.831], [-3.077, 1.776, -2.831], [-4.615, 4.441, -2.831], [-1.538, 0.888, -2.204], [-3.077, 3.553, -2.204], [-6.153, -1.776, -2.204], [-1.538, 6.217, -2.204], [-3.077, -1.776, -2.204], [-4.615, 0.888, -2.204], [-6.153, 3.553, -2.204], [-1.538, 0.888, -0.317], [-3.077, 3.553, -0.317], [-6.153, -1.776, -0.317], [-1.538, 6.217, -0.317], [-3.077, -1.776, -0.317], [-4.615, 0.888, -0.317], [-6.153, 3.553, -0.317], [-4.615, -2.664, 0.314], [-6.153, 0.0, 0.314], [-3.077, 0.0, 0.314], [-4.615, 2.664, 0.314], [0.0, 0.0, 0.314], [-1.538, 2.664, 0.314], [-3.077, 5.329, 0.314], [-4.615, -2.664, 2.206], [-6.153, 0.0, 2.206], [-3.077, 0.0, 2.206], [-4.615, 2.664, 2.206], [0.0, 0.0, 2.206], [-1.538, 2.664, 2.206], [-3.077, 5.329, 2.206], [-1.538, 0.888, 2.831], [-3.077, 3.553, 2.831], [-6.153, -1.776, 2.831], [-1.538, 6.217, 2.831], [-3.077, -1.776, 2.831], [-4.615, 0.888, 2.831], [-6.153, 3.553, 2.831], [-1.537, 0.888, 4.719], [-3.076, 3.552, 4.72], [-6.152, -1.776, 4.72], [-1.538, 6.216, 4.72], [-3.075, -1.776, 4.719], [-4.614, 0.888, 4.72], [-6.153, 3.553, 4.719], [-6.152, -3.553, 5.346], [-1.537, 4.44, 5.346], [-4.613, -0.888, 5.346], [-6.152, 1.776, 5.346], [-1.537, -0.888, 5.346], [-3.074, 1.776, 5.347], [-4.614, 4.442, 5.345], [-6.151, 1.777, 7.237], [-6.152, -3.553, 7.238], [-1.536, 4.44, 7.238], [-3.074, 1.775, 7.24], [-4.615, 4.441, 7.236], [-4.612, -0.888, 7.24], [-1.537, -0.887, 7.238], [-6.151, 0.0, 7.865], [-3.075, 5.329, 7.862], [-4.614, -2.666, 7.866], [-4.611, 2.664, 7.863], [-7.689, 2.664, 7.867], [-1.536, 2.664, 7.869], [-3.073, -0.002, 7.872], [-4.61, 2.662, 9.761], [-6.153, -0.003, 9.768], [-3.077, 5.325, 9.76], [-4.616, -2.671, 9.766], [-7.69, 2.658, 9.77], [-1.535, 2.659, 9.774], [-3.075, -0.008, 9.779], [-1.541, 4.437, 10.413], [-4.613, 4.436, 10.411], [-4.62, -0.896, 10.415], [-6.149, 1.773, 10.413], [-3.077, 1.771, 10.423], [-6.151, -3.561, 10.427], [-1.532, -0.9, 10.43], [-3.012, 5.27, 12.692], [-4.697, 2.661, 12.665], [-4.553, -2.586, 12.698], [-1.552, 2.581, 12.726], [-3.013, -0.012, 12.741], [-0.023, 0.047, 12.736], [-6.159, -0.025, 12.743], [-4.492, -0.386, 15.386], [-1.607, 0.764, 15.373], [-6.894, 1.493, 15.388], [-1.151, 3.842, 15.395], [-4.932, -3.502, 15.45], [-3.667, 5.754, 15.473], [-3.964, 2.68, 15.472], [-5.803, 2.898, 18.054], [-2.964, 4.069, 18.072], [-3.854, -2.036, 18.064], [-6.262, -0.135, 18.042], [-2.529, 7.1, 18.044], [-3.39, 1.003, 18.044], [-0.545, 2.146, 18.035], [-4.91, -3.437, 20.653], [-3.608, 5.686, 20.667], [-4.506, -0.389, 20.656], [-6.936, 1.519, 20.651], [-1.637, 0.732, 20.664], [-4.055, 2.636, 20.66], [-1.196, 3.768, 20.627]]}}], "run_times": ["structure search with the learned potential PET-MAD, 3 runs (75 to 168 atoms): 292 to 518 s each on 16 vCPUs (AMD EPYC, Intel Xeon).", "r²SCAN relaxation in our DFT code, 3 runs (75 to 168 atoms): 69 to 209 s each on 16 vCPUs (AMD EPYC, Intel Xeon).", "r²SCAN single point in our DFT code (92 atoms): 218 s on 16 vCPUs (Intel Xeon).", "r²SCAN single point in our DFT code, 2 runs (75 to 168 atoms): 52 to 130 s each on 16 vCPUs (AMD EPYC)."]}